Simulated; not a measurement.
{"material": "amorphous SiO₂/largely crystalline HfO₂ with an oxide layer of 75% Lu and 25% La", "family": "dipole layers between amorphous silica and largely crystalline hafnia", "design": {"dopant": "La", "codopant": "Lu", "share": 75}, "added_cations_1e14_per_cm2": {"La": 1.81, "Lu": 5.44}, "method": "Learned potentials made this structure. NEP89 quenched the two films, and PET-MAD relaxed them, and then, with every mass set to 25 u, melted the middle of the stack at 5000 K, held it at 3200 K for 4.5 ps, cooled it to 1400 K in 9 ps and then to 100 K, and relaxed it. r²SCAN at 500 eV (PAW, Γ point, dipole correction) then relaxed it for up to 12 steps, towards 0.12 eV/Å. Atoms tagged 0 stayed where the potentials put them, and those tagged 2 moved as one body. The undoped stacks' and crystalline oxides' values were calculated beforehand in the DFT code, with the same PAW files. A threshold shift is the vacuum step of a blank, which is the same stack with a layer of HfO₂, less this stack's.", "check_against_measurements": "This method missed its check: for six elements, differences between mean shifts were 0.32 V off, where 0.25 was allowed and predicting no change gives 0.44. That supports a large change's direction, and not its size. The other quantities are unchecked. No measured shift was compared for Lu.", "limits": "There is no silicon channel, gate metal or fixed charge, and the layer was put at the interface by hand. The potentials have no explicit long-range electrostatics. PET-MAD's energies favour large dipoles more than r²SCAN's do, so it probably exaggerates differences between layers. The slab's free faces can set its gap. The melt's height is fixed by an assumed volume for each oxide, which the added thickness mostly repeats.", "note": "This is one small glass. Its step scatters from glass to glass by 0.6 to 1.2 V, depending on the layer, so only the mean of many is a prediction. A state's shares are as the DFT code divides it among the atoms, and another division would give other shares.", "zero_of_the_shifts": "The blank only adds HfO₂ to HfO₂, which should shift nothing, yet its vacuum step lies 0.26 ± 0.05 V from that of the stack with no layer, for an unknown cause. So the zero of these shifts is unsure by about that much, and those from the blank were mostly more negative than the measured ones.", "threshold_shift_of_all_cells_V": {"mean": -0.294, "standard_error": 0.073, "cells": 128, "mean_from_the_stack_with_no_layer": -0.029}, "r2SCAN": {"vacuum_step_hafnia_less_silica_eV": -0.031, "slab_gap_eV": 3.979, "highest_filled_state_shares": {"Si": 0.0, "O": 0.95, "Hf": 0.04, "Lu": 0.0, "La": 0.01}, "lowest_empty_state_shares": {"Si": 0.19, "O": 0.66, "Hf": 0.01, "Lu": 0.11, "La": 0.03}, "threshold_shift_V": -1.497, "largest_force_left_eV_per_angstrom": 0.101, "dopants": {"La": {"effective_coordination_number": 5.81, "oxygen_bond_angstrom": 2.449, "share_of_its_oxygens_on_Si": 0.38, "share_of_its_oxygens_on_Hf": 0.62}, "Lu": {"effective_coordination_number": 4.56, "oxygen_bond_angstrom": 2.166, "share_of_its_oxygens_on_Si": 0.76, "share_of_its_oxygens_on_Hf": 0.28}}, "Si_O_Si_bridges": 39, "oxygens_on_one_Si": 18, "O_O_bonds": 0}, "structure_from_the_learned_potentials": {"cell_angstrom": [10.5, 10.5, 29.0], "elements": "Si O O O O O O O O O Si O Si O O Si Si Si O O O O Si O O O O O Si O O Si O O O Si Si O O O O O O O O Si O Si O O Si Si Si O Si Si Si Si O O Si O O Si O O O Si O O Si O O O Hf Hf Hf O O Hf Hf O O O O Hf O O O Hf O O Hf O O O Hf O O Hf Hf Hf O Hf O O O O Hf O Hf O O O Hf Hf O O O O Hf O Hf O Hf O O O O Hf O O O O O O O Hf O O O O Hf Hf Lu Lu O La O Lu O O O La O O Lu O Lu Lu O O O O", "tags": "10111111100010110000100100100100111111000100100010111111100011001100011121121111111122221112121212122121122122222111212221212212122211211121122211111111111111111111", "positions_angstrom": [[0.842, 5.136, 16.814], [1.604, 3.578, 8.554], [8.965, 1.664, 9.551], [9.924, 3.653, 10.604], [4.29, 4.41, 16.404], [8.185, 9.727, 9.754], [3.861, 0.02, 13.077], [4.232, 5.82, 10.655], [5.368, 10.213, 10.838], [5.848, 6.997, 8.917], [1.526, 3.075, 7.021], [8.261, 9.441, 5.29], [8.076, 2.244, 13.782], [1.726, 1.472, 6.956], [7.483, 8.406, 15.65], [1.017, 6.715, 11.026], [8.939, 3.014, 5.936], [4.393, 4.19, 6.963], [9.164, 0.213, 7.413], [5.529, 4.785, 5.905], [4.273, 1.789, 9.857], [5.599, 0.946, 6.118], [9.341, 0.075, 5.795], [6.781, 3.144, 13.962], [7.541, 5.536, 7.474], [2.897, 3.779, 6.357], [2.112, 1.877, 13.587], [0.413, 10.182, 5.533], [8.28, 0.438, 8.733], [2.187, 6.767, 12.148], [4.138, 5.215, 8.196], [7.196, 8.347, 5.922], [1.284, 5.445, 10.08], [6.154, 9.22, 13.076], [1.017, 8.069, 10.105], [8.549, 2.73, 10.69], [2.115, 8.805, 9.145], [4.68, 6.162, 13.304], [1.435, 9.415, 7.773], [3.192, 10.084, 5.885], [8.231, 4.339, 5.233], [7.544, 5.87, 12.245], [5.116, 2.912, 7.659], [6.744, 0.899, 8.448], [8.304, 6.767, 9.763], [7.1, 5.345, 5.915], [7.702, 2.66, 6.96], [7.386, 6.855, 8.418], [2.842, 10.004, 9.976], [7.171, 6.848, 5.234], [0.986, 3.853, 10.061], [4.338, 6.509, 9.133], [3.229, 0.87, 14.322], [7.108, 3.407, 10.512], [4.278, 0.226, 9.631], [8.525, 6.805, 11.404], [4.814, 9.537, 12.264], [1.708, 10.411, 6.517], [7.702, 8.119, 7.451], [9.097, 1.572, 5.144], [2.396, 3.205, 12.636], [1.596, 4.437, 13.2], [4.488, 10.1, 8.114], [6.295, 1.896, 7.257], [10.108, 6.414, 11.773], [2.292, 10.362, 15.213], [5.653, 8.899, 5.94], [4.717, 10.113, 6.505], [10.487, 3.394, 6.447], [1.945, 3.001, 11.059], [3.805, 6.663, 12.076], [3.23, 7.626, 8.832], [4.645, 6.062, 23.856], [8.694, 3.232, 19.324], [8.046, 6.568, 16.705], [6.084, 9.565, 22.329], [2.815, 4.257, 19.759], [9.874, 5.45, 17.506], [1.248, 8.229, 18.064], [7.539, 0.657, 19.631], [2.223, 7.663, 19.734], [7.021, 5.077, 17.766], [8.808, 9.536, 20.039], [6.252, 6.169, 20.308], [2.204, 6.064, 23.804], [0.834, 2.564, 22.324], [9.896, 9.564, 23.855], [4.969, 0.815, 22.038], [1.072, 5.984, 20.254], [8.052, 10.138, 16.298], [4.017, 7.901, 17.059], [10.218, 7.814, 22.041], [5.014, 9.215, 18.328], [4.97, 7.813, 22.042], [4.909, 4.27, 18.946], [10.22, 4.315, 22.04], [10.21, 9.614, 18.517], [2.204, 2.565, 23.797], [8.812, 6.21, 14.918], [8.75, 4.313, 23.433], [6.087, 2.564, 22.334], [7.006, 4.343, 19.683], [9.896, 6.064, 23.855], [7.716, 7.662, 19.756], [3.584, 9.196, 19.788], [4.97, 4.313, 22.041], [2.245, 0.812, 21.842], [8.858, 8.059, 17.981], [0.835, 6.065, 22.329], [2.204, 9.568, 23.802], [3.498, 4.312, 23.43], [7.455, 2.567, 23.811], [7.498, 4.31, 21.848], [6.262, 9.561, 20.083], [5.03, 5.883, 17.572], [10.168, 4.515, 19.435], [7.497, 0.82, 21.849], [1.024, 9.556, 20.209], [7.496, 7.814, 21.848], [4.645, 9.563, 23.853], [3.498, 0.812, 23.427], [6.365, 2.344, 20.092], [6.084, 6.063, 22.331], [0.618, 3.873, 15.828], [3.499, 7.812, 23.431], [7.454, 9.568, 23.802], [6.433, 0.162, 17.69], [2.248, 4.316, 21.843], [8.723, 5.891, 19.905], [8.749, 7.814, 23.431], [9.898, 2.563, 23.853], [10.218, 0.814, 22.037], [0.962, 3.054, 20.213], [1.582, 4.482, 18.132], [4.645, 2.562, 23.856], [3.364, 2.345, 19.454], [8.835, 0.655, 18.034], [2.494, 0.533, 19.526], [7.455, 6.065, 23.804], [10.062, 9.857, 16.27], [1.08, 0.7, 18.13], [2.247, 7.814, 21.847], [0.834, 9.564, 22.328], [8.75, 0.814, 23.432], [10.259, 4.869, 14.075], [7.642, 10.082, 11.676], [1.397, 6.352, 15.909], [0.533, 1.487, 15.944], [3.759, 0.279, 17.892], [6.931, 7.19, 13.876], [8.028, 0.858, 14.691], [8.408, 8.251, 12.144], [4.155, 8.191, 11.721], [4.821, 2.288, 17.504], [9.487, 2.923, 14.111], [3.473, 6.237, 19.122], [5.097, 4.313, 14.463], [6.353, 7.59, 18.151], [2.142, 8.327, 16.206], [5.025, 3.51, 10.659], [6.173, 6.089, 15.613], [4.212, 1.806, 15.181], [4.033, 3.455, 12.56], [8.313, 1.75, 12.114]]}, "structure_after_r2SCAN": {"cell_angstrom": [10.5, 10.5, 29.0], "elements": "Si O O O O O O O O O Si O Si O O Si Si Si O O O O Si O O O O O Si O O Si O O O Si Si O O O O O O O O Si O Si O O Si Si Si O Si Si Si Si O O Si O O Si O O O Si O O Si O O O Hf Hf Hf O O Hf Hf O O O O Hf O O O Hf O O Hf O O O Hf O O Hf Hf Hf O Hf O O O O Hf O Hf O O O Hf Hf O O O O Hf O Hf O Hf O O O O Hf O O O O O O O Hf O O O O Hf Hf Lu Lu O La O Lu O O O La O O Lu O Lu Lu O O O O", "tags": "10111111100010110000100100100100111111000100100010111111100011001100011121121111111122221112121212122121122122222111212221212212122211211121122211111111111111111111", "positions_angstrom": [[0.895, 5.32, 16.469], [1.604, 3.578, 8.554], [8.995, 1.768, 9.356], [9.84, 3.813, 10.437], [4.284, 4.543, 16.165], [8.243, 9.839, 9.862], [3.931, 0.129, 12.915], [4.173, 5.882, 10.588], [5.376, 10.279, 10.724], [5.848, 6.997, 8.917], [1.526, 3.075, 7.021], [8.261, 9.441, 5.29], [8.097, 2.286, 13.526], [1.726, 1.472, 6.956], [7.58, 8.477, 15.287], [1.047, 6.72, 10.992], [8.939, 3.014, 5.936], [4.393, 4.19, 6.963], [9.164, 0.213, 7.413], [5.529, 4.785, 5.905], [4.17, 1.822, 9.76], [5.599, 0.946, 6.118], [9.341, 0.075, 5.795], [6.831, 3.182, 13.839], [7.541, 5.536, 7.474], [2.897, 3.779, 6.357], [2.151, 1.964, 13.45], [0.413, 10.182, 5.533], [8.28, 0.438, 8.733], [2.192, 6.885, 12.121], [4.138, 5.215, 8.196], [7.196, 8.347, 5.922], [1.365, 5.445, 10.074], [6.162, 9.233, 12.95], [1.01, 8.057, 10.057], [8.496, 2.841, 10.444], [2.111, 8.817, 9.131], [4.697, 6.194, 13.176], [1.435, 9.415, 7.773], [3.192, 10.084, 5.885], [8.231, 4.339, 5.233], [7.55, 5.811, 12.056], [5.116, 2.912, 7.659], [6.744, 0.899, 8.448], [8.382, 6.795, 9.683], [7.1, 5.345, 5.915], [7.702, 2.66, 6.96], [7.386, 6.855, 8.418], [2.817, 10.016, 9.965], [7.171, 6.848, 5.234], [0.934, 3.881, 10.011], [4.322, 6.554, 9.089], [3.34, 1.018, 14.144], [7.055, 3.49, 10.179], [4.24, 0.257, 9.599], [8.56, 6.786, 11.316], [4.851, 9.599, 12.125], [1.708, 10.411, 6.517], [7.702, 8.119, 7.451], [9.097, 1.572, 5.144], [2.383, 3.248, 12.446], [1.604, 4.515, 12.954], [4.488, 10.1, 8.114], [6.295, 1.896, 7.257], [10.135, 6.39, 11.715], [2.442, 10.534, 15.063], [5.653, 8.899, 5.94], [4.717, 10.113, 6.505], [10.487, 3.394, 6.447], [1.78, 2.893, 10.968], [3.799, 6.73, 11.994], [3.228, 7.66, 8.748], [4.703, 6.302, 23.479], [8.768, 3.438, 19.003], [8.117, 6.702, 16.429], [6.142, 9.805, 21.953], [2.873, 4.485, 19.41], [9.934, 5.662, 17.165], [1.276, 8.4, 17.716], [7.646, 0.877, 19.235], [2.286, 7.879, 19.377], [7.077, 5.207, 17.44], [8.899, 9.787, 19.683], [6.313, 6.413, 19.932], [2.261, 6.304, 23.428], [0.891, 2.804, 21.947], [9.954, 9.804, 23.479], [5.027, 1.055, 21.661], [1.124, 6.217, 19.89], [8.145, 10.18, 15.955], [4.064, 8.099, 16.705], [10.276, 8.054, 21.665], [5.088, 9.414, 17.954], [5.028, 8.053, 21.666], [4.973, 4.505, 18.674], [10.277, 4.555, 21.663], [10.298, 9.83, 18.171], [2.261, 2.804, 23.421], [8.793, 6.239, 14.638], [8.808, 4.552, 23.056], [6.145, 2.804, 21.958], [7.07, 4.563, 19.346], [9.954, 6.303, 23.479], [7.765, 7.903, 19.399], [3.662, 9.386, 19.415], [5.027, 4.553, 21.665], [2.303, 1.052, 21.466], [8.889, 8.328, 17.598], [0.892, 6.305, 21.953], [2.261, 9.808, 23.426], [3.555, 4.551, 23.054], [7.512, 2.806, 23.435], [7.555, 4.549, 21.472], [6.339, 9.785, 19.695], [5.074, 6.075, 17.248], [10.229, 4.738, 19.093], [7.555, 1.059, 21.472], [1.107, 9.77, 19.844], [7.554, 8.054, 21.471], [4.702, 9.803, 23.477], [3.555, 1.052, 23.051], [6.425, 2.532, 19.654], [6.142, 6.302, 21.955], [0.647, 4.034, 15.529], [3.556, 8.052, 23.055], [7.512, 9.807, 23.426], [6.555, 0.299, 17.281], [2.305, 4.555, 21.467], [8.779, 6.142, 19.508], [8.806, 8.053, 23.055], [9.956, 2.802, 23.476], [10.276, 1.053, 21.661], [1.02, 3.278, 19.847], [1.636, 4.706, 17.791], [4.703, 2.801, 23.48], [3.426, 2.572, 19.132], [8.943, 0.868, 17.62], [2.593, 0.746, 19.194], [7.512, 6.305, 23.428], [10.164, 10.001, 15.889], [1.178, 0.895, 17.81], [2.304, 8.053, 21.471], [0.892, 9.804, 21.951], [8.808, 1.053, 23.056], [10.212, 4.918, 13.782], [7.8, 10.13, 11.867], [1.443, 6.51, 15.537], [0.601, 1.662, 15.67], [3.89, 0.525, 17.598], [6.889, 7.178, 13.66], [8.03, 0.745, 14.139], [8.445, 8.203, 12.087], [4.18, 8.242, 11.611], [4.986, 2.508, 17.308], [9.51, 2.909, 13.934], [3.522, 6.453, 18.771], [5.062, 4.275, 14.241], [6.42, 7.767, 17.779], [2.162, 8.488, 15.868], [4.979, 3.593, 10.369], [6.175, 6.199, 15.391], [4.333, 2.033, 14.89], [4.007, 3.512, 12.299], [8.277, 1.935, 11.863]]}, "run_times": ["melt and quench of 2 cells with the learned potential PET-MAD, 64 runs (164 atoms): 2,063 to 4,478 s each on 4 vCPUs (AMD EPYC, Intel Xeon).", "r²SCAN relaxation, 128 runs (164 atoms): 134 to 1,118 s each on 16 vCPUs (AMD EPYC, Intel Xeon).", "HSE06 single point, 4 runs (164 atoms): 460 to 933 s each on 16 vCPUs (AMD EPYC, Intel Xeon)."]}